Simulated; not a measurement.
{"formula": "TlCuF3", "space_group": "I4/mcm", "property": "altermagnetism and spin splitting", "method": {"name": "r²SCAN+U (U = 3 eV on Cu)", "program": "dft", "known_error": "Its classing of a given order agreed with a second analysis for all 137 antiferromagnets in our tests, so it is as sure as the calculated order and structure."}, "notes": ["In the calculated order, spins are opposed in all of the Cu–Cu pairs at 3.94 Å and in none at 4.27 Å. The real crystal's pattern can be another.", "The values leave out spin–orbit coupling.", "The remaining notes are on the crystal's structure and ground state.", "In our tests on five chlorides and bromides, the gap in r²SCAN with a U was up to 1.5 eV too narrow. We have tested no fluoride, whose gap may be several eV too narrow.", "r²SCAN+U can choose the wrong magnetic order, or give one to a crystal that really has none.", "Where Cu is beyond divalent, the gap and the moments can be false: r²SCAN with a U gave both to LaCuO₃, whose films are paramagnetic metals (Wang et al., arXiv:2504.07369, 2025)."], "structure": {"cell": {"a": 6.034, "c": 7.881}, "sites": [["Tl", "4a", 0, 0, 0.25], ["Cu", "4d", 0, 0.5, 0], ["F", "4b", 0, 0.5, 0.25], ["F", "8h", 0.2209, 0.7209, 0]], "relaxed_in": "r²SCAN+U (U = 3 eV on Cu)", "starting_structure": "a calculated one from the Alexandria database"}, "values": {"is_altermagnet": false, "largest_spin_moment_within_a_sphere_μB": 0.78, "best_other_order_less_best_altermagnet_meV_per_magnetic_atom": -6.1}, "ground_state": {"method": "r²SCAN+U", "program": "dft", "energy_above_hull_meV_per_atom": 0, "magnetic_order": "antiferromagnetic"}, "notes_on_the_results": {"notes": ["It isn't an altermagnet, since a translation takes one spin's atoms to the other's, which makes the two spins' bands the same at every k-point. Of the orders that were searched, the best altermagnet lies 6.1 meV per Cu higher. That compares the best order of each sort on the structure and k-points of the search's rougher runs, and so leaves out what each gains by relaxing."]}}